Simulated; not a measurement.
{"material": "amorphous SiO₂/largely crystalline HfO₂ with an oxide layer of 50% Bi and 50% Ca", "family": "dipole layers between amorphous silica and largely crystalline hafnia", "design": {"dopant": "Ca", "codopant": "Bi", "share": 50}, "added_cations_1e14_per_cm2": {"Bi": 3.63, "Ca": 3.63}, "method": "Learned potentials made this structure. NEP89 quenched the two films, and PET-MAD relaxed them, and then, with every mass set to 25 u, melted the middle of the stack at 5000 K, held it at 3200 K for 4.5 ps, cooled it to 1400 K in 9 ps and then to 100 K, and relaxed it. r²SCAN at 500 eV (PAW, Γ point, dipole correction) then relaxed it for up to 12 steps, towards 0.12 eV/Å. Atoms tagged 0 stayed where the potentials put them, and those tagged 2 moved as one body. The undoped stacks' and crystalline oxides' values were calculated beforehand in the DFT code, with the same PAW files. A threshold shift is the vacuum step of a blank, which is the same stack with a layer of HfO₂, less this stack's.", "check_against_measurements": "This method missed its check: for six elements, differences between mean shifts were 0.32 V off, where 0.25 was allowed and predicting no change gives 0.44. That supports a large change's direction, and not its size. The other quantities are unchecked. No measured shift was compared for Bi. No measured shift was compared for Ca.", "limits": "There is no silicon channel, gate metal or fixed charge, and the layer was put at the interface by hand. The potentials have no explicit long-range electrostatics. PET-MAD's energies favour large dipoles more than r²SCAN's do, so it probably exaggerates differences between layers. The slab's free faces can set its gap. The melt's height is fixed by an assumed volume for each oxide, which the added thickness mostly repeats.", "note": "This is one small glass. Its step scatters from glass to glass by 0.6 to 1.2 V, depending on the layer, so only the mean of many is a prediction. A state's shares are as the DFT code divides it among the atoms, and another division would give other shares.", "zero_of_the_shifts": "The blank only adds HfO₂ to HfO₂, which should shift nothing, yet its vacuum step lies 0.26 ± 0.05 V from that of the stack with no layer, for an unknown cause. So the zero of these shifts is unsure by about that much, and those from the blank were mostly more negative than the measured ones.", "threshold_shift_of_all_cells_V": {"mean": -0.897, "standard_error": 0.081, "cells": 127, "mean_from_the_stack_with_no_layer": -0.626}, "r2SCAN": {"vacuum_step_hafnia_less_silica_eV": -1.209, "slab_gap_eV": 3.573, "highest_filled_state_shares": {"O": 0.92, "Si": 0.02, "Hf": 0.02, "Bi": 0.03, "Ca": 0.0}, "lowest_empty_state_shares": {"O": 0.45, "Si": 0.01, "Hf": 0.07, "Bi": 0.47, "Ca": 0.0}, "threshold_shift_V": -0.417, "largest_force_left_eV_per_angstrom": 0.094, "dopants": {"Bi": {"effective_coordination_number": 3.93, "oxygen_bond_angstrom": 2.248, "share_of_its_oxygens_on_Si": 0.5, "share_of_its_oxygens_on_Hf": 0.62}, "Ca": {"effective_coordination_number": 4.93, "oxygen_bond_angstrom": 2.344, "share_of_its_oxygens_on_Si": 0.58, "share_of_its_oxygens_on_Hf": 0.68}}, "Si_O_Si_bridges": 41, "oxygens_on_one_Si": 14, "O_O_bonds": 0}, "structure_from_the_learned_potentials": {"cell_angstrom": [10.5, 10.5, 29.0], "elements": "O O O Si O Si Si Si O O O O O O Si O Si Si O O O O O O Si O Si O O Si Si Si O Si O O O Si Si O O O O O O O O Si O O O Si O Si O O O O O O Si O Si O Si O Si O Si O Si O O O O O O O Hf O O O O O O Hf Hf Hf O Hf O Hf O O Hf O O O O O O O O O O Hf O O Hf O O O O Hf O Hf Hf O O O O Hf O Hf O O Hf O O O Hf Hf O O Hf Hf Hf Hf O Hf Hf O O Hf O Bi O O O O Ca Bi Ca Bi Ca O O O O O Ca Bi", "tags": "101000111111111001111000110001010101111100111011101011100000001001110000112112112122122211111222121211211222112211112222212112211111212222212221111111111111111111", "positions_angstrom": [[5.126, 7.949, 11.474], [4.009, 0.845, 5.753], [1.861, 1.449, 11.811], [4.506, 9.771, 5.868], [3.148, 3.468, 6.22], [2.521, 4.906, 6.816], [3.094, 5.09, 9.784], [9.29, 2.958, 9.256], [5.618, 8.966, 14.003], [9.799, 6.058, 11.053], [9.465, 10.296, 12.152], [8.365, 7.85, 12.325], [1.882, 6.02, 10.306], [5.941, 3.881, 11.94], [3.503, 1.271, 12.012], [4.399, 2.02, 8.113], [7.486, 9.611, 6.059], [5.098, 1.272, 9.401], [1.873, 0.98, 15.268], [5.643, 10.217, 9.474], [1.964, 6.524, 15.332], [7.993, 0.663, 5.918], [10.472, 0.589, 6.302], [8.596, 8.468, 5.645], [5.438, 9.271, 12.384], [7.079, 6.253, 10.727], [9.773, 7.464, 6.201], [3.448, 8.718, 5.156], [9.188, 4.302, 8.33], [2.094, 2.206, 16.306], [3.411, 1.947, 6.815], [8.346, 6.327, 11.766], [0.634, 7.739, 5.311], [1.349, 2.865, 11.055], [2.069, 1.305, 7.473], [4.122, 10.303, 12.501], [1.265, 6.907, 12.714], [8.4, 9.314, 11.555], [0.746, 6.788, 11.142], [8.406, 3.296, 10.577], [2.666, 6.396, 6.108], [0.243, 10.16, 8.698], [8.686, 8.952, 9.941], [2.667, 3.639, 10.403], [0.826, 3.773, 12.287], [9.349, 5.873, 6.128], [6.854, 9.87, 11.869], [1.326, 7.564, 14.237], [0.605, 8.178, 10.328], [8.902, 1.745, 8.196], [3.946, 1.323, 10.492], [9.834, 4.478, 6.841], [4.468, 5.667, 10.414], [6.971, 2.852, 11.257], [0.275, 2.643, 9.866], [1.863, 9.152, 6.997], [10.144, 7.732, 7.777], [6.03, 9.548, 5.286], [9.42, 3.087, 6.036], [0.948, 4.583, 6.99], [9.185, 1.55, 6.596], [3.348, 5.159, 8.174], [5.606, 6.812, 10.368], [7.209, 9.273, 7.622], [2.166, 7.961, 5.882], [6.341, 2.13, 9.94], [10.116, 8.729, 9.148], [7.382, 2.091, 12.653], [1.078, 0.036, 7.358], [4.611, 9.432, 7.465], [5.838, 8.989, 8.42], [5.655, 7.423, 8.808], [2.251, 8.916, 14.131], [2.632, 7.444, 19.42], [1.702, 4.272, 23.791], [3.108, 0.222, 19.498], [10.28, 7.858, 20.193], [4.141, 0.763, 23.841], [0.832, 4.829, 16.476], [2.874, 3.343, 19.598], [1.737, 2.526, 21.834], [6.366, 10.486, 17.015], [1.701, 0.772, 23.788], [6.954, 7.767, 23.792], [6.225, 7.859, 20.232], [5.579, 4.266, 22.318], [0.331, 4.269, 22.316], [8.247, 6.015, 23.416], [0.546, 4.696, 20.03], [6.983, 0.994, 18.574], [7.98, 4.809, 19.392], [2.773, 5.334, 19.863], [8.952, 0.022, 15.362], [4.144, 4.265, 23.842], [5.578, 0.764, 22.319], [9.392, 0.768, 23.844], [8.211, 5.268, 12.974], [1.739, 9.517, 21.834], [10.47, 4.835, 14.771], [9.395, 4.267, 23.841], [0.395, 0.503, 20.179], [8.359, 10.131, 19.098], [9.71, 2.52, 22.026], [0.84, 2.757, 17.178], [6.25, 5.59, 17.315], [8.245, 9.515, 23.417], [9.715, 9.52, 22.028], [4.462, 2.515, 22.028], [6.463, 6.079, 19.34], [4.213, 7.891, 16.457], [6.989, 6.018, 21.832], [9.713, 6.018, 22.022], [7.491, 8.252, 15.793], [7.653, 3.827, 17.328], [4.815, 5.072, 19.812], [5.88, 3.04, 13.846], [8.244, 2.517, 23.418], [4.464, 9.514, 22.026], [6.99, 9.512, 21.835], [6.954, 4.269, 23.788], [1.703, 7.766, 23.785], [6.993, 10.257, 15.186], [1.74, 6.014, 21.829], [8.24, 8.673, 20.245], [0.44, 6.652, 17.549], [4.464, 6.015, 22.025], [0.328, 0.771, 22.318], [5.859, 2.754, 18.064], [1.542, 9.195, 17.633], [8.481, 2.226, 18.173], [1.619, 9.536, 19.66], [4.049, 1.877, 19.164], [9.395, 7.765, 23.838], [5.662, 0.936, 20.093], [0.331, 7.766, 22.313], [5.582, 7.764, 22.318], [2.995, 6.014, 23.414], [2.994, 2.516, 23.417], [4.144, 7.764, 23.842], [9.741, 5.963, 19.094], [2.995, 9.514, 23.416], [6.987, 2.515, 21.836], [6.951, 0.766, 23.788], [2.446, 7.427, 17.397], [2.656, 5.362, 17.797], [9.446, 8.721, 16.565], [9.504, 4.683, 17.421], [10.4, 8.176, 14.713], [3.936, 2.418, 13.051], [8.2, 7.306, 18.752], [0.281, 10.453, 13.811], [3.679, 10.063, 15.262], [0.025, 2.5, 19.274], [9.366, 3.609, 13.519], [4.36, 4.099, 16.843], [3.428, 1.866, 17.191], [5.678, 1.188, 14.694], [7.397, 3.49, 15.368], [2.418, 3.634, 15.556], [4.862, 4.616, 14.667], [2.79, 4.449, 13.526], [5.859, 6.813, 15.441]]}, "structure_after_r2SCAN": {"cell_angstrom": [10.5, 10.5, 29.0], "elements": "O O O Si O Si Si Si O O O O O O Si O Si Si O O O O O O Si O Si O O Si Si Si O Si O O O Si Si O O O O O O O O Si O O O Si O Si O O O O O O Si O Si O Si O Si O Si O Si O O O O O O O Hf O O O O O O Hf Hf Hf O Hf O Hf O O Hf O O O O O O O O O O Hf O O Hf O O O O Hf O Hf Hf O O O O Hf O Hf O O Hf O O O Hf Hf O O Hf Hf Hf Hf O Hf Hf O O Hf O Bi O O O O Ca Bi Ca Bi Ca O O O O O Ca Bi", "tags": "101000111111111001111000110001010101111100111011101011100000001001110000112112112122122211111222121211211222112211112222212112211111212222212221111111111111111111", "positions_angstrom": [[5.058, 7.91, 11.391], [4.009, 0.845, 5.753], [1.881, 1.351, 11.659], [4.506, 9.771, 5.868], [3.148, 3.468, 6.22], [2.521, 4.906, 6.816], [3.076, 5.049, 9.754], [9.332, 2.949, 9.228], [5.587, 8.801, 13.872], [9.76, 6.007, 10.965], [9.438, 10.287, 12.032], [8.379, 7.82, 12.258], [1.769, 5.913, 10.092], [5.972, 3.792, 11.812], [3.508, 1.212, 11.949], [4.399, 2.02, 8.113], [7.486, 9.611, 6.059], [5.154, 1.269, 9.348], [2.031, 0.842, 14.875], [5.653, 10.203, 9.476], [2.059, 6.327, 15.052], [7.993, 0.663, 5.918], [10.472, 0.589, 6.302], [8.596, 8.468, 5.645], [5.398, 9.209, 12.292], [7.046, 6.227, 10.689], [9.773, 7.464, 6.201], [3.448, 8.718, 5.156], [9.188, 4.302, 8.33], [2.201, 2.06, 15.926], [3.411, 1.947, 6.815], [8.328, 6.296, 11.705], [0.634, 7.739, 5.311], [1.39, 2.8, 10.969], [2.069, 1.305, 7.473], [4.103, 10.24, 12.414], [1.378, 6.757, 12.512], [8.382, 9.277, 11.477], [0.722, 6.703, 11.007], [8.481, 3.254, 10.574], [2.666, 6.396, 6.108], [0.243, 10.16, 8.698], [8.659, 8.912, 9.874], [2.723, 3.594, 10.386], [0.864, 3.692, 12.192], [9.349, 5.873, 6.128], [6.836, 9.793, 11.825], [1.45, 7.437, 14.014], [0.592, 8.146, 10.294], [8.902, 1.745, 8.196], [4.073, 1.373, 10.489], [9.834, 4.478, 6.841], [4.412, 5.651, 10.43], [7.004, 2.772, 11.125], [0.338, 2.621, 9.756], [1.863, 9.152, 6.997], [10.144, 7.732, 7.777], [6.03, 9.548, 5.286], [9.42, 3.087, 6.036], [0.948, 4.583, 6.99], [9.185, 1.55, 6.596], [3.348, 5.159, 8.174], [5.574, 6.774, 10.33], [7.209, 9.273, 7.622], [2.166, 7.961, 5.882], [6.449, 2.124, 9.745], [10.11, 8.726, 9.126], [7.331, 1.908, 12.466], [1.078, 0.036, 7.358], [4.611, 9.432, 7.465], [5.838, 8.989, 8.42], [5.655, 7.423, 8.808], [2.411, 8.742, 13.95], [2.702, 7.213, 19.089], [1.756, 3.979, 23.368], [3.177, 0.001, 19.121], [10.351, 7.585, 19.795], [4.195, 0.47, 23.418], [0.892, 4.632, 16.167], [2.943, 3.1, 19.228], [1.791, 2.232, 21.412], [6.417, 10.27, 16.682], [1.755, 0.479, 23.365], [7.008, 7.473, 23.369], [6.269, 7.593, 19.827], [5.633, 3.973, 21.895], [0.385, 3.975, 21.893], [8.301, 5.722, 22.993], [0.611, 4.398, 19.661], [7.055, 0.744, 18.235], [8.046, 4.533, 19.062], [2.831, 5.093, 19.515], [9.054, -0.126, 15.123], [4.198, 3.972, 23.419], [5.632, 0.471, 21.896], [9.446, 0.475, 23.421], [8.181, 5.241, 12.908], [1.793, 9.223, 21.411], [10.455, 4.775, 14.52], [9.449, 3.974, 23.418], [0.448, 0.205, 19.761], [8.419, 9.835, 18.678], [9.764, 2.226, 21.603], [0.905, 2.517, 16.775], [6.412, 5.315, 16.946], [8.299, 9.222, 22.994], [9.769, 9.227, 21.605], [4.516, 2.222, 21.605], [6.549, 5.822, 18.959], [4.414, 7.435, 16.241], [7.043, 5.724, 21.41], [9.767, 5.724, 21.599], [7.612, 8.1, 15.495], [7.756, 3.56, 17.038], [4.873, 4.816, 19.342], [5.895, 2.847, 13.676], [8.298, 2.224, 22.996], [4.518, 9.221, 21.603], [7.044, 9.218, 21.412], [7.008, 3.976, 23.366], [1.757, 7.472, 23.362], [7.106, 10.05, 14.874], [1.794, 5.72, 21.406], [8.301, 8.408, 19.848], [0.512, 6.431, 17.24], [4.518, 5.721, 21.602], [0.382, 0.477, 21.895], [5.952, 2.504, 17.746], [1.75, 8.973, 17.217], [8.576, 1.941, 17.842], [1.721, 9.274, 19.254], [4.131, 1.648, 18.814], [9.449, 7.472, 23.415], [5.723, 0.639, 19.726], [0.385, 7.473, 21.89], [5.636, 7.471, 21.896], [3.049, 5.721, 22.991], [3.048, 2.223, 22.994], [4.198, 7.471, 23.419], [9.817, 5.698, 18.757], [3.049, 9.22, 22.993], [7.041, 2.222, 21.413], [7.005, 0.472, 23.366], [2.59, 7.168, 17.048], [2.683, 5.123, 17.484], [9.534, 8.546, 16.28], [9.594, 4.404, 17.123], [10.509, 8.042, 14.434], [3.923, 2.361, 12.98], [8.27, 7.021, 18.387], [0.39, 10.3, 13.583], [3.788, 9.957, 15.153], [0.137, 2.223, 18.869], [9.355, 3.53, 13.322], [4.443, 3.965, 16.648], [3.514, 1.683, 16.833], [5.671, 0.953, 14.463], [7.49, 3.26, 15.069], [2.5, 3.514, 15.246], [4.954, 4.497, 14.488], [2.9, 4.471, 13.289], [6.013, 6.531, 15.091]]}, "run_times": ["melt and quench of 2 cells with the learned potential PET-MAD, 64 runs (162 atoms): 3,067 to 6,773 s each on 4 vCPUs (AMD EPYC, Intel Xeon).", "r²SCAN relaxation, 128 runs (162 atoms): 112 to 903 s each on 16 vCPUs (AMD EPYC, Intel Xeon).", "HSE06 single point, 4 runs (162 atoms): 463 to 796 s each on 16 vCPUs (AMD EPYC)."]}